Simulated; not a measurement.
{"formula": "FeCoB2", "space_group": "Amm2", "property": "magnetic moments under pressure", "method": {"name": "r²SCAN, from cells of slightly less and more volume with the shape and atoms relaxed, at 0 K", "program": "dft", "known_error": "In our tests of r²SCAN on three strongly magnetic metals, the net moment's fall with pressure was within 12% of the measured one in two of them, but three times too small in YFe₂, and in 29 crystals whose d ln m/d ln V was 1 or more, another meta-GGA found no magnetic order in half, and typically differed by a factor of two in the rest."}, "notes": ["The remaining notes are on the crystal's structure and ground state.", "r²SCAN puts the magnetic metals Cr, Fe and Co too low in energy beside many of their compounds, so one that has been made can seem unstable, most of all where that element is among its competing phases.", "r²SCAN can give a metal moments that are too large, or that the real one lacks, and can choose the wrong order."], "structure": {"cell": {"a": 2.961, "b": 2.874, "c": 7.32}, "sites": [["Fe", "2a", 0, 0, 0], ["Co", "2b", 0.5, 0, 0.2814], ["B", "2a", 0, 0, 0.7149], ["B", "2b", 0.5, 0, 0.5713]], "relaxed_in": "r²SCAN", "starting_structure": "a calculated one from the Open Quantum Materials Database"}, "values": {"log_moment_slope_with_log_volume": 2.24, "hydrostatic_bulk_modulus_GPa": 283}, "ground_state": {"method": "r²SCAN", "program": "dft", "energy_above_hull_meV_per_atom": 36, "magnetic_order": "antiferromagnetic"}, "notes_on_the_results": {"notes": ["With 2% less and more volume (steps of 0.02 in ln V), and the shape and atoms relaxed, in the same magnetic order, the pressure changes by +5.93 and −5.38 GPa, which is a bulk modulus of 283 GPa. Each 1% of volume changes a by 0.26%, b by 0.43% and c by 0.31%.", "The integral of the spin density's size, which is 0.50 μB per atom, changes by −4.38% when squeezed and by +4.60% when stretched, so d ln m/d ln V is 2.24."]}, "run_times": {"this_property": ["r²SCAN relaxation in a fixed cell, 6 runs (8 atoms, 1,430 k-points, spin-polarised): from 15 s (2 steps) to 29 s (3 steps) on 16 vCPUs, summing to 2.1 min."]}}